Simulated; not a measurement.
{"formula": "CaNiF4", "space_group": "I4/mcm", "property": "Bader charges", "method": {"name": "r²SCAN+U (U = 2.4 eV on Ni), with Bader's analysis of the density", "program": "our DFT code", "known_error": "In our tests on over 100 crystals, our DFT code's and VASP's mean charges of an element differed by 0.01 e in the median, and by about 0.3 e at most, in perchlorates, where our DFT code's match a calculation with all the electrons."}, "notes": ["A Bader charge is not an oxidation state: in a salt it's usually smaller, and in an alloy it also counts how the atoms share the space.", "Our own script averages the atoms' charges, and gives any maximum of the density on a bond between two like atoms of a non-metal or metalloid to those atoms.", "The remaining notes are on the crystal's structure and ground state.", "In our tests on five chlorides and bromides, the gap in r²SCAN with a U was up to 1.5 eV too narrow. We have tested no fluoride, whose gap may be several eV too narrow.", "r²SCAN+U can choose the wrong magnetic order, or give one to a crystal that really has none."], "caution": "The crystal's structure or ground state is in some doubt; see the notes after the results.", "structure": {"cell": {"a": 5.331, "c": 10.442}, "sites": [["Ca", "4a", 0, 0, 0.25], ["Ni", "4d", 0, 0.5, 0], ["F", "16l", 0.1927, 0.6927, 0.1248]], "relaxed_in": "r²SCAN+U (U = 2.4 eV on Ni)", "starting_structure": "a calculated one from the Materials Project"}, "values": {"mean_charges_e": {"Ca": 1.7, "Ni": 1.51, "F": -0.8}, "mean_basin_volumes_Å3": {"Ca": 11.0, "Ni": 9.9, "F": 13.3}}, "ground_state": {"method": "r²SCAN+U", "program": "our DFT code", "energy_above_hull_meV_per_atom": 87, "magnetic_order": "ferromagnetic", "kind_of_order_is_decided_in_this_method": false}, "notes_on_the_results": {"notes": ["The remaining notes are on the crystal's structure and ground state.", "Another structure of this formula, one built by analogy with a form of BaNiF₄, in space group Cmc2_1, lies 19 meV per atom below the crystal.", "The magnetic order is undecided, since the lowest states are too close to rank with confidence.", "The gap depends on the order: in r²SCAN+U and on the same k-points, another state, with opposed spins and no net moment, has a gap that is 0.20 eV wider."]}, "run_times": {"this_property": ["Our DFT code, r²SCAN+U single point with Bader charges (12 atoms, 256 k-points, spin-polarised): 57 s on 4 vCPUs (Intel Xeon)."]}}